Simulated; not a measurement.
{"formula": "ZnS", "space_group": "P6_3mc", "property": "the gap and the moments in a hybrid functional", "method": {"name": "a hybrid functional, starting from the crystal as relaxed in r²SCAN", "program": "dft", "settings": {"hybrid": "B3LYP"}, "run_in": "B3LYP", "as_run": ["The DFT code calculated the crystal as relaxed in r²SCAN, with no atom moved, in B3LYP, which has 20% exact exchange at every range, with parameters fitted to molecules."], "in_general": "Bands and any moments are made self-consistent in the hybrid from the ground state's magnetic order, with atoms held and without spin–orbit coupling. The less a crystal screens, the more exact exchange it needs. In our tests against 125 nonmagnetic solids' measured gaps, HSE06 was mostly nearer where PBE0 gave under 5 eV, which averaged 0.5 too wide. PBE0 was nearer above. Beyond 6.5 eV both fell short. The DFT code gives the levels and the moments, and our own scripts find the band edges among them."}, "notes": ["The DFT code calculated the crystal as relaxed in r²SCAN, with no atom moved, in B3LYP, which has 20% exact exchange at every range, with parameters fitted to molecules."], "values": {"band_gap_by_B3LYP_in_eV": 3.71}, "structure": {"cell": {"a": 3.806, "c": 6.245}, "sites": [["Zn", "2b", "1/3", "2/3", 0], ["S", "2b", "1/3", "2/3", 0.3743]], "relaxed_in": "r²SCAN", "starting_structure": "a measured one from the Crystallography Open Database"}, "notes_on_the_results": {"notes": ["Band gap (B3LYP): 3.71 eV, direct, at Γ. r²SCAN's own gap is 2.78 eV, and direct."]}, "run_times": {"this_calculation": ["B3LYP single point (4 atoms, 144 k-points): 11 s on 16 vCPUs (Intel Xeon)."]}}